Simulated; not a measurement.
{"formula": "Mn2FeCo2IrAl2", "space_group": "P-4m2", "property": "Mössbauer parameters", "of": {"nucleus": "193Ir"}, "method": {"name": "r²SCAN", "program": "dft", "known_error": "In our tests its isomer shifts missed 7 measured ones by 0.12 mm/s on average, of a range of 2.5, but none was in an alloy."}, "notes": ["The parameters are for atoms at rest. They are calculated with harder PAW data than usual. Velocities are for the γ ray of 73 keV.", "The hyperfine field rests on the calculated magnetic order, leaves out its orbital and dipolar parts, which can be as large, and isn't given as a value. It has hardly been tested at this nucleus, and may be several times off.", "The isomer shift is against Ir metal, from the density at the nucleus by a straight line that is fitted to the measured shifts of 7 sites. So few sites make the known error itself unsure, and five of them are complex ions, which we calculated in salts of our own choice. We have compared this nucleus's splitting with measurement in only one oxide, where they agreed.", "Spin–orbit coupling is left out, which can move the gradients at and beside Ir. In our tests it moved some heavy elements' by next to nothing, and Bi's in Bi₂Se₃ by over half.", "The remaining notes are on the crystal's structure and ground state.", "r²SCAN puts the magnetic metals Cr, Fe and Co too low in energy beside many of their compounds, so one that has been made can seem unstable, most of all where that element is among its competing phases.", "r²SCAN can give a metal moments that are too large, or that the real one lacks, and can choose the wrong order."], "caution": "Some of these results are doubtful; see the notes after them.", "values": {"sites": {"Ir": {"isomer_shift_mm_per_s": 0.42, "quadrupole_splitting_mm_per_s": null, "contact_hyperfine_field_T": null}}}, "structure": {"cell": {"a": 4.12, "c": 5.847}, "sites": [["Mn", "2g", 0, 0.5, 0.2414], ["Fe", "1a", 0, 0, 0], ["Co", "1b", 0.5, 0.5, 0], ["Co", "1d", 0, 0, 0.5], ["Ir", "1c", 0.5, 0.5, 0.5], ["Al", "2g", 0, 0.5, 0.7498]], "relaxed_in": "r²SCAN", "starting_structure": "a calculated one from the Open Quantum Materials Database"}, "ground_state": {"method": "r²SCAN", "program": "dft", "energy_above_hull_meV_per_atom": 129, "magnetic_order": "ferrimagnetic"}, "notes_on_the_results": {"notes": ["At Ir the quadrupole splitting comes out as 0.30 mm/s in size. That isn't given as a value, since a coarser mesh of k-points changes it by 0.15 mm/s.", "At Ir the calculation gives a contact hyperfine field of −154.2 T, counted as positive along the crystal's net spin moment."]}, "run_times": {"this_property": ["r²SCAN single point with electric field gradients, 2 runs (8 atoms, spin-polarised, 800 eV cutoff): 2.5 min (1,792 k-points) and 5.4 min (3,920 k-points) on 16 vCPUs (AMD EPYC)."]}}